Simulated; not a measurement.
{"formula": "CaAu2GaAl", "space_group": "I-4m2", "property": "relaxed structure and formation energy", "method": {"name": "r²SCAN", "program": "our DFT code", "known_error": "On alloys and other crystals with few anions or none in our tests, it missed measured formation enthalpies by 0.05 eV per atom and volumes by 1.5% on average. Its competing phases and elements may have used any of our builds. Put on one zero, their energies agreed within 0.13 meV per atom in nine of ten, but about one magnetic run in fifty ended in another state."}, "notes": ["A learned potential took the relaxation's first steps, and DFT finished it. No distortion of lower symmetry was looked for, except any that an order of spins or orbitals brings, so the crystal may be unstable against one.", "The values with spin–orbit coupling rest on a further run, with no atom moved. All the others leave it out. In our tests on six compounds, our DFT code and VASP differed by 0.01 eV per atom on average in the coupling's effect on the formation energy.", "The hull is built from a list of measured and predicted phases of these elements, in the same method. Most of those were relaxed by a learned potential and then loosely by DFT, which in a few left the potential's cell as it was.", "In our tests the cohesive energies of 22 transition metals missed by 0.4 eV per atom on average, and a compound carries its elements' errors in proportion.", "The states at the Fermi level are averaged over about 0.1 eV.", "The formation energy is relative to fcc Ca, fcc Au, α-Ga and fcc Al."], "values": {"formation_energy_eV_per_atom": -0.631, "energy_above_hull_meV_per_atom": 26, "cohesive_energy_eV_per_atom": 3.7, "band_gap_eV": 0.0, "states_at_fermi_level_per_eV_per_atom": 0.45, "unenhanced_sommerfeld_coefficient_mJ_per_K2_per_mol_of_atoms": 1.07, "density_g_per_cm3": 8.67, "volume_Å3_per_atom": 20.33, "magnetic_order": "none", "formation_energy_with_spin_orbit_eV_per_atom": -0.657, "band_gap_with_spin_orbit_eV": 0.0, "states_at_fermi_level_with_spin_orbit_per_eV_per_atom": 0.43, "dimensions_of_bonding": 3, "is_polar": false, "nearest_neighbours_Å": {"Au–Al": 2.58, "Au–Ga": 2.58, "Ca–Au": 3.27}, "neighbours": {"Ca": "8 Au at 3.27 Å, 4 Ga at 3.57 Å and 4 Al at 3.57 Å", "Au": "2 Ga at 2.58 Å, 2 Al at 2.58 Å, 1 Au at 2.75 Å and 4 Ca at 3.27 Å", "Ga": "4 Au at 2.58 Å, 4 Al at 2.97 Å and 4 Ca at 3.57 Å [distorted cuboctahedron]", "Al": "4 Au at 2.58 Å, 4 Ga at 2.97 Å and 4 Ca at 3.57 Å [distorted cuboctahedron]"}, "lowest_mixture_of_other_formulas": [{"formula": "Ca2Au6Al3", "space_group": "R-3c", "share_of_atoms": 0.347, "formation_energy_eV_per_atom": -0.683, "structure_is_from": "OQMD"}, {"formula": "CaAuGa", "space_group": "Imm2", "share_of_atoms": 0.284, "formation_energy_eV_per_atom": -0.776, "structure_is_by_analogy": true}, {"formula": "Ca2Au3Ga5", "space_group": "Ibam", "share_of_atoms": 0.21, "formation_energy_eV_per_atom": -0.584, "structure_is_from": "Alexandria"}, {"formula": "AuAl2", "space_group": "Fm-3m", "share_of_atoms": 0.158, "formation_energy_eV_per_atom": -0.483, "structure_is_from": "the Materials Project"}], "energy_above_that_mixture_meV_per_atom": 26}, "structure": {"cell": {"a": 4.198, "c": 11.538}, "sites": [["Ca", "2a", 0, 0, 0], ["Au", "4e", 0, 0, 0.3807], ["Ga", "2c", 0, 0.5, 0.25], ["Al", "2d", 0, 0.5, 0.75]], "relaxed_in": "r²SCAN", "before_relaxation": {"source": "a calculated one from the Alexandria database", "space_group": "I-4m2", "cell": {"a": 4.231, "c": 11.714}, "sites": [["Ca", "2a", 0, 0, 0], ["Au", "4e", 0, 0, 0.3815], ["Ga", "2c", 0, 0.5, 0.25], ["Al", "2d", 0, 0.5, 0.75]]}}, "notes_on_the_results": {"notes": ["Another structure of this formula, one from OQMD in space group P4/nmm, lies 25 meV per atom below the crystal. That structure has a formation energy of −0.657 eV per atom and 20.2 Å³ per atom, and is listed with 10 atoms in its primitive cell. On its own mesh of k-points, that structure's gap is zero in r²SCAN.", "The CaAuGa in the mixture lies 7 meV per atom below a measured form, which is in space group Pnma (COD 1510615).", "No lower state came from starting with parallel spins."]}, "run_times": {"relaxation_and_ground_state": ["The learned potential PET-MAD, first guess at the structure, which DFT may not use (5 atoms): 13 s on 4 vCPUs (Intel Xeon).", "Our DFT code, r²SCAN single point, 5 runs (5 atoms): from 8 s (288 k-points, light settings) to 12 s (864 k-points) on 4 vCPUs (AMD EPYC), summing to 50 s.", "Our DFT code, r²SCAN relaxation (5 atoms, 400 k-points, 5 steps): 15 s on 4 vCPUs (AMD EPYC).", "Our DFT code, r²SCAN single point with band energies (5 atoms, 512 k-points, bands at 187 k-points): 40 s on 4 vCPUs (AMD EPYC).", "Our DFT code, r²SCAN single point with density of states (5 atoms, 243 k-points, 1,944-point k-mesh for the density of states): 17 s on 4 vCPUs (AMD EPYC).", "Our DFT code, r²SCAN+SOC single point with density of states (5 atoms, 243 k-points, 1,944-point k-mesh for the density of states): 15 s on 16 vCPUs (AMD EPYC).", "Together these used 13 vCPU-minutes."]}}